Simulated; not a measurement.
{"property": "core-level binding energies and their shifts (XPS)", "surface": "α-cristobalite SiO₂(101) with 4.9 single silanols per nm²", "species": "Ga(tBu)3 (tris(tert-butyl)gallium), adsorbed whole. Its Ga is bonded to 1 O of the surface.", "structure_from": "r²SCAN+rVV10 in our DFT code relaxed it, after a search with a learned potential. It's the lowest structure found in which the adsorbate stays whole, and its reactions, which may lead lower, weren't searched for. In that functional it lies at -1.18 eV from the clean slab and the free adsorbate.", "series": ["Core levels after adsorption of compounds of Ga on α-cristobalite SiO₂(101) with 4.9 single silanols per nm², changing the ligands", "Core levels after adsorption of Ga(tBu)3 on the metals, nitrides and oxides that meet in selective deposition, changing the surface"], "slab": "The slab was cut from the bulk crystal, with two sheets of tetrahedra. Its lowest layers are held at the bulk's places, and their cut bonds are capped with H. Its top was annealed with the learned potential PET-MAD-S 1.6, and r²SCAN+rVV10 then chose among several forms. Here its cell has 64 O, 32 Si, 43 H, Ga and 12 C in all, on 1.63 nm², which makes 0.61 of the added species per nm².", "definition": "A binding energy is the energy that takes one electron out of that atom's core shell, with the other electrons relaxed and the nuclei held, as in the main line of an X-ray photoelectron spectrum (XPS). It counts from the clean face's vacuum level, with the substrate's own lines held where they are on the clean face, as spectra are aligned in practice. A measured spectrum counts from the sample's Fermi level, and so lies several eV lower, so it's the distances between the lines here, the substrate's included, that compare with one. A shift is this line less the other, so that a positive one is a higher binding energy. Its initial-state part is the change in the depth of the shell's Kohn–Sham level without a hole, and its final-state part is the rest, which is negative where the hole is better screened. Satellites, multiplets and vibrations are left out.", "method": "Plane-wave PAW DFT in VASP 6.6.1, in r²SCAN, HSE06 and PBEsol, all on that one structure, with a cutoff of 450 eV, real-space projectors, Gaussian smearing of 0.05 eV, the Γ point, and the Coulomb kernel cut off across the vacuum. The PAW files are O, Si_GW, H, Ga_d and C. Each energy is the difference of two self-consistent total energies, with and without the hole (ΔSCF). The hole is spherical and has no spin, and the rest of the core is frozen. The runs have no spin. The electron leaves the slab. Our own classical correction turns the thin slab, with a hole in every cell, into a thick solid with one hole. It treats the hole as a charge in a layered dielectric (after Komsa and Pasquarello, Phys. Rev. Lett. 110, 095505, 2013), whose permittivity is the slab's own answer to a field in r²SCAN. With a hole the bands' fillings are held, with few or no empty bands, so VASP's warnings of too few bands and of their order are expected. The energy is minimised until a step gains under 3 meV, or for at most 16 steps (twice, if those still gain over 30), in PBEsol from the ground state's orbitals, and then in each other functional from the last one's. That aims at the state which grows out of the ground state, though where the hole pulls an empty level down, electrons can drift into it. Charges are Bader's, from critic2, and count the hole's own. They're only a rough guide to a shift, since a hole makes its atom's basin swell, and the border between two atoms of one element moves easily. So a species' gain of Bader electrons overstates what the hole draws from the slab, most of all where its atom is bonded to the surface. A bond here is a distance within about 0.4 Å of the sum of two covalent radii.", "scale": "The calculation gives only differences, so each functional is made to match one measured line of each element, which no shift depends on: Ga 2p3/2 at 1116.4 eV from the Fermi level in gallium (as given by the X-Ray Data Booklet), with HSE06 made to match r²SCAN on GaMe3 gas instead; C 1s at 290.84 eV in CH4 gas (as given by Wang and Chong, 2025); O 1s at 539.9 eV in H2O gas (as given by Ozaki et al., 2016); Si 2p3/2 at 107.1 eV in SiH4 gas (our estimate from the 107.3 eV that Ozaki et al., 2016 give for Si 2p, which we take for the doublet's centre). ", "known_errors": "Our lab check was on OH, water and small molecules on oxides, half of them on TiO₂. r²SCAN missed 14 measured shifts between two lines of one element in one sample by 0.30 eV on average, or 11% of their mean size (HSE06 by 0.31 eV and PBEsol by 0.29 eV), and by 1.1 at most, and had the right sign in 14 of the 14 of 0.2 eV or more. It missed 4 distances between lines of unlike elements by 0.34 eV on average, or 0.16% (HSE06 by 0.26 eV and PBEsol by 0.53 eV), and by 0.5 at most. That met our own marks. It had no case like this one, with such a species on this sort of substrate, so these values' errors may be larger. The scale of Ga is set in a metallic crystal, and carries over to other materials less well. On such scales r²SCAN's binding energies of gases were off from measurements by -0.1 to +0.1 eV for Sn, -1.2 to -0.3 eV for Ti, -1.1 to -0.3 eV for Cr, +0.3 to +0.4 eV for Fe and +0.2 to +0.9 eV for Co (at most 0.3%), and no other element was tested. A distance between such a line and another element's has that error too, and shifts between like compounds should be surer. On the molecules by which we chose the PAW files, r²SCAN's shifts differed on average from those of all-electron PySCF, whose whole core relaxes, by 0.04 eV for Ga (2%; 4 molecules; 0.29 eV in the final-state part alone), 0.05 eV for C (1%; 10 molecules; 0.03 eV in the final-state part alone), 0.03 eV for O (2%; 8 molecules; 0.05 eV in the final-state part alone) and 0.18 eV for Si (7%; 6 molecules; 0.11 eV in the final-state part alone). In tests on a few insulators and semiconductors, a line moved by 0.03 eV on average and 0.16 at most with the holes twice as far apart, at the same coverage (21 holes, in PBEsol); by 0.03 eV on average and 0.10 at most with a thicker slab (9 holes, in PBEsol); by 0.01 eV on average and 0.08 at most with a finer k-mesh (15 holes, in PBEsol); by 0.03 eV on average and 0.13 at most with a cutoff of 600 eV and exact projectors (9 holes, in r²SCAN). Between our thin slabs of one compound, the distance of the substrate's own lines from each other varies by up to about 0.4 eV (0.7 in SrTiO₃). No shift of a surface species from a free molecule was checked against measurements, and such a one also has the error of the face's vacuum level. The lines are for this coverage, and include the field of the species in the other cells. In three PBEsol tests outside metals, a quarter of the coverage moved a line by 0.14 to 0.37 eV, or 14 to 27% of the species' change to the vacuum level. A line also depends on its structure: bonds 0.02 Å shorter moved one molecule's Hf 4f by 0.22 eV.", "substrate": {"about": "Its own lines are of a hole on one atom near the clean slab's middle, which is only 4 Å under its outermost atoms, moved by their initial-state shifts to the mean of that element's atoms there.", "binding_energy_eV": {"Si 2p3/2": {"r²SCAN": 108.64, "HSE06": 108.69, "PBEsol": 108.4}, "O 1s": {"r²SCAN": 537.97, "HSE06": 537.95, "PBEsol": 537.94}}, "electronic_permittivity_in_the_slab's_middle_in_r²SCAN": 2.2, "change_of_the_vacuum_level_from_the_clean_face's_in_r²SCAN_eV": 0.06}, "lines": [{"line": "Ga 2p3/2", "atom": "Ga1", "which_is": "Ga in Ga(tBu)3, bonded to 3 C, and to O of the surface", "atoms_like_it_with_itself": 1, "bond_lengths_ang": {"C": [2.02, 2.03, 2.03], "surface O": [2.25]}, "height_over_the_clean_face's_outermost_heavy_atom_ang": 2.2, "binding_energy_eV": {"r²SCAN": 1121.43, "HSE06": 1121.42, "PBEsol": 1121.29}, "shifts": [{"from": "free Ga(tBu)3's Ga bonded to 3 C", "eV": {"r²SCAN": -1.05, "HSE06": -1.06, "PBEsol": -1.08}, "initial-state_part_in_r²SCAN_eV": -0.52, "final-state_part_in_r²SCAN_eV": -0.53}], "in_r²SCAN": {"bader_charge_without_and_with_the_hole_e": [1.25, 1.46], "species'_gain_of_bader_electrons_with_the_hole": 0.09, "correction_for_the_hole's_images_already_included_eV": 2.29}}, {"line": "C 1s", "atom": "C2", "which_is": "C in Ga(tBu)3, bonded to 3 C and Ga", "atoms_like_it_with_itself": 3, "bond_lengths_ang": {"C": [1.53, 1.53, 1.53], "Ga": [2.03]}, "height_over_the_clean_face's_outermost_heavy_atom_ang": 2.4, "binding_energy_eV": {"r²SCAN": 288.81, "HSE06": 288.87, "PBEsol": 288.99}, "shifts": [{"from": "free Ga(tBu)3's C bonded to 3 C and Ga", "eV": {"r²SCAN": -0.69, "HSE06": -0.7, "PBEsol": -0.71}, "initial-state_part_in_r²SCAN_eV": -0.19, "final-state_part_in_r²SCAN_eV": -0.5}], "in_r²SCAN": {"bader_charge_without_and_with_the_hole_e": [-0.22, -1.07], "species'_gain_of_bader_electrons_with_the_hole": 0.07, "range_of_the_like_atoms'_initial-state_shifts_from_this_one_eV": [-0.11, 0.04], "correction_for_the_hole's_images_already_included_eV": 2.29}}, {"line": "C 1s", "atom": "C3", "which_is": "C in Ga(tBu)3, bonded to 3 H and C", "atoms_like_it_with_itself": 9, "bond_lengths_ang": {"H": [1.09, 1.09, 1.1], "C": [1.53]}, "height_over_the_clean_face's_outermost_heavy_atom_ang": 2.8, "binding_energy_eV": {"r²SCAN": 289.38, "HSE06": 289.4, "PBEsol": 289.4}, "shifts": [{"from": "free Ga(tBu)3's C bonded to 3 H and C", "eV": {"r²SCAN": -0.6, "HSE06": -0.61, "PBEsol": -0.62}, "initial-state_part_in_r²SCAN_eV": -0.03, "final-state_part_in_r²SCAN_eV": -0.57}], "in_r²SCAN": {"bader_charge_without_and_with_the_hole_e": [-0.01, -1.11], "species'_gain_of_bader_electrons_with_the_hole": 0.06, "range_of_the_like_atoms'_initial-state_shifts_from_this_one_eV": [-0.27, 0.31], "correction_for_the_hole's_images_already_included_eV": 2.32}}, {"line": "O 1s", "atom": "O4", "which_is": "surface O bonded to H and Si, and to Ga of the species", "atoms_like_it_with_itself": 1, "bond_lengths_ang": {"H": [0.97], "Si": [1.64], "species Ga": [2.25]}, "height_over_the_clean_face's_outermost_heavy_atom_ang": 0.1, "binding_energy_eV": {"r²SCAN": 538.7, "HSE06": 538.69, "PBEsol": 538.61}, "shifts": [{"from": "the substrate's own line", "eV": {"r²SCAN": 0.73, "HSE06": 0.74, "PBEsol": 0.67}, "initial-state_part_in_r²SCAN_eV": 0.73, "final-state_part_in_r²SCAN_eV": 0.0}], "in_r²SCAN": {"bader_charge_without_and_with_the_hole_e": [-1.49, null], "correction_for_the_hole's_images_already_included_eV": 2.16}}], "agreement_of_the_functionals": {"shifts_whose_sign_they_agree_on": 4, "shifts_whose_sign_they_disagree_on": 0, "their_mean_span": "0.04 eV, or 5% of the shifts' mean size"}, "clean_face's_top_atoms'_binding_energies_in_r²SCAN_eV": ["O bonded to H and Si, 0.3 Å deep: 538.52", "O bonded to 2 Si, 1.3 Å deep: 538.13", "O bonded to 2 Si, 1.9 Å deep: 538.04", "O bonded to 2 Si, 2.9 Å deep: 537.98"], "structure": {"about": "In Å, with z along the outward normal. The atoms with lines are numbered, and the rest of the species and the slab's nearest atoms follow.", "cell_ang": [[12.857, 0.0, 0.0], [-2.052, 12.692, 0.0], [0.0, 0.0, 24.0]], "atoms": ["Ga1 0.00 0.00 0.00", "C2 -1.31 1.54 0.19", "C3 0.54 -2.85 0.55", "O4 -0.51 -0.65 -2.09", "C -1.01 2.21 1.54", "C -1.17 2.57 -0.92", "C -2.76 1.06 0.21", "H 0.00 2.62 1.57", "H -1.70 3.05 1.71", "H -1.12 1.52 2.38", "H -1.40 2.16 -1.91", "H -1.87 3.41 -0.75", "H -0.17 3.00 -0.98", "H -3.44 1.91 0.35", "H -2.97 0.37 1.03", "H -3.02 0.54 -0.72", "C 2.75 -0.50 -0.99", "C 1.97 0.43 -0.07", "C 2.50 0.26 1.37", "C 2.25 1.88 -0.49", "H 2.43 -0.41 -2.03", "H 3.82 -0.25 -0.96", "H 2.66 -1.55 -0.71", "H 1.99 0.92 2.08", "H 2.39 -0.77 1.73", "H 3.57 0.51 1.41", "H 3.34 2.07 -0.46", "H 1.91 2.08 -1.50", "H 1.78 2.60 0.18", "C -0.79 -1.61 2.25", "C -0.56 -1.81 0.75", "C -1.85 -2.36 0.14", "H -1.62 -0.93 2.46", "H 0.10 -1.21 2.76", "H -1.03 -2.57 2.73", "H 0.81 -2.97 -0.50", "H 0.20 -3.84 0.92", "H 1.45 -2.60 1.09", "H -2.16 -3.26 0.69", "H -1.73 -2.71 -0.89", "H -2.68 -1.65 0.18", "H -1.07 -1.43 -1.94", "Si -0.43 -0.04 -3.61", "H -3.97 2.04 -1.61", "H 0.35 -4.22 -2.11", "H -4.29 -1.67 -1.74", "O -1.80 0.74 -3.96", "O 0.81 0.98 -3.56", "O -0.52 -4.27 -2.53", "O -0.27 -1.22 -4.70", "O -4.14 -1.12 -2.51", "O -7.72 2.14 -2.56", "O -4.62 2.51 -2.14", "O 3.33 1.10 -4.26", "O 1.90 -2.43 -3.97", "O 1.99 3.29 -4.14", "O 2.91 -4.04 -2.19", "O -2.94 4.10 -3.53", "Si 1.87 1.73 -4.51", "O 4.49 -2.29 -3.53", "O 1.33 5.33 -2.55", "H -6.82 2.08 -2.20", "H 2.21 5.25 -2.18", "O -0.43 4.24 -4.26", "H -7.97 4.61 -2.04"]}, "run_times": ["the ground state of a slab in VASP, in PBEsol and then r²SCAN and then HSE06, with its answer to a field (152 atoms): 1,519 s on 16 vCPUs (Intel Xeon).", "a core hole of a slab in VASP, in PBEsol and then r²SCAN and then HSE06, 4 runs (152 atoms): 865 to 1,369 s each on 16 vCPUs (AMD EPYC)."]}